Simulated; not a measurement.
{"formula": "Ge2TeSe", "space_group": "Pmc2_1", "property": "band gap under pressure", "method": {"name": "r²SCAN+rVV10, from cells of slightly less and more volume with the shape and atoms relaxed, at 0 K", "program": "dft", "known_error": "In our tests of r²SCAN on nine mostly stiff crystals without moments, the gap's dE/d ln V was on average 1.0 eV from the measured one and its dE/dP 7 meV per GPa, though a soft crystal's error per GPa can be many times that."}, "notes": ["The remaining notes are on the crystal's structure and ground state.", "The ground state's two gaps alone don't show whether spin–orbit coupling has inverted the bands."], "caution": "Some of these results are doubtful; see the notes after them.", "values": {"gap_slope_with_pressure_meV_per_GPa": 5.1, "gap_slope_with_log_volume_eV": -0.16, "least_direct_gap_slope_with_log_volume_eV": null, "hydrostatic_bulk_modulus_GPa": 30.9}, "measured": ["Measured on Ge2TeSe (alloy, R3m): bulk modulus 43 GPa (synchrotron powder XRD in a diamond anvil cell)."], "structure": {"cell": {"a": 4.072, "b": 4.213, "c": 11.829}, "sites": [["Ge", "2a", 0, 0.0604, 0], ["Ge", "2b", 0.5, 0.4622, 0.2355], ["Te", "2a", 0, 0.0589, 0.7636], ["Se", "2b", 0.5, 0.4644, 0.0196]], "relaxed_in": "r²SCAN+rVV10", "starting_structure": "a calculated one from the Alexandria database"}, "ground_state": {"method": "r²SCAN+rVV10", "program": "dft", "energy_above_hull_meV_per_atom": 66, "band_gap_eV": 0.32, "band_gap_with_spin_orbit_eV": 0.23, "magnetic_order": "none"}, "notes_on_the_results": {"notes": ["With 1% less and more volume (steps of 0.01 in ln V), and the shape and atoms relaxed, the pressure changes by +0.33 and −0.29 GPa, which is a bulk modulus of 30.9 GPa. Each 1% of volume changes a by 0.12%, b by 0.56% and c by 0.32%.", "The r²SCAN+rVV10 gap changes by +4 meV when squeezed and by 0 meV when stretched, so dE/d ln V is −0.16 eV and dE/dP is 5.1 meV per GPa. The two sides differ, so that slope is rough.", "The least direct gap changes by +15 meV when squeezed and by +11 meV when stretched. Those make no single slope. The squeezed side alone gives a dE/d ln V of −1.47 eV and the stretched side 1.14, and neither counts as a result.", "Its elastic constants didn't settle whether the structure is mechanically stable, and these results are for it with its symmetry kept.", "A slope of under 1 eV in the volume is within the method's error, so even its sign is unsure.", "Spin–orbit coupling may invert the bands, and these values, which leave it out, could then be far off.", "The remaining notes are on the crystal's structure and ground state.", "In r²SCAN+rVV10, a gap as narrow as this crystal's is often half the real one, or less."]}, "run_times": {"this_property": ["r²SCAN+rVV10 relaxation in a fixed cell, 8 runs (8 atoms, 196 k-points): from 9 s (1 step) to 25 s (6 steps) on 16 vCPUs (AMD EPYC), summing to 1.9 min.", "r²SCAN+rVV10 single point with band energies, 3 runs (8 atoms, 120 k-points, bands at 52 k-points): 19 to 21 s each on 4 vCPUs (AMD EPYC), summing to 60 s.", "Together these used 35 vCPU-minutes."]}}